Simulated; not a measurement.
{"formula": "ZnAlAsS", "space_group": "R3m", "property": "point defect", "of": {"defect": "F on S's site"}, "method": {"name": "r²SCAN supercell at one k-point, searched from several starting structures in PBEsol, corrected for its size, and set against HSE06's band edges", "program": "VASP 6.6.1, with our DFT code for the band edges and the permittivity, and pydefect 0.10.1 for the correction", "known_error": "Twenty donors' levels were 0.15 eV from measured ones on average, but the seven deeper than 0.1 eV were 0.4 off and the worst 1.4; formation energies were 0.5 eV off for Schottky and Frenkel pairs, nearly all in halides, and a like calculation of neutral oxygen vacancies was 0.8 eV off."}, "notes": ["Charges from +1 to −3 were calculated, in a supercell of 48 atoms whose images lie 10.4 Å apart. There, at one mean-value k-point, away from Γ, VASP relaxed 21 defect structures with PBEsol, and then, with r²SCAN, the best at each charge that the defect held. A relaxation stops, often at its first step in the second functional, once it is predicted to gain under 4 meV more in the first or 8 meV in the second, and that gain is counted. One that runs out of steps may have up to 50 meV left. The size correction (after Kumagai and Oba) uses a static permittivity of 9.5 to 9.9 by axis.", "F₂ is taken as no richer than at 1000 K and 1 bar, and all else is at 0 K.", "The remaining notes are on the crystal's structure and ground state.", "The gap in r²SCAN is typically 20 to 30% too narrow, by our tests."], "caution": "Some of these results are doubtful; see the notes after them.", "structure": {"cell": {"a": 3.932, "c": 19.068}, "sites": [["Zn", "3a", 0, 0, 0], ["Al", "3a", 0, 0, 0.4972], ["As", "3a", 0, 0, 0.8733], ["S", "3a", 0, 0, 0.3762]], "relaxed_in": "r²SCAN", "starting_structure": "a calculated one from the Alexandria database"}, "values": {"host_band_gap_eV": 2.27, "stable_charges": [1, -1], "transition_levels": [{"charges": "+1/-1", "above_valence_band_eV": 1.64, "below_conduction_band_eV": 0.63}], "formation_energy_with_fermi_level_at_valence_band_top_eV": {"+1": 0.62, "0": 2.67, "-1": 3.89, "-2": 6.44, "-3": 9.15}, "formation_energy_with_fermi_level_in_mid_gap_eV": 1.75, "growth_for_these_energies": {"favours_the_defect": "most", "chemical_potentials_from_elements_at_0_K_eV": {"F": -4.93, "S": -1.96}, "in_equilibrium_with": ["elemental Zn", "solid AlAs from the Materials Project", "solid ZnS from the Materials Project", "solid AlF₃ from the Materials Project", "solid Zn₃As₂ from the Materials Project"]}, "capture_of_a_carrier": {"charge_before": -1, "captures": "hole", "zero_phonon_line_eV": 1.23, "relaxation_energy_eV": 0.73, "mean_phonon_energy_meV": 21, "huang_rhys_factor": null, "classical_barrier_to_nonradiative_capture_eV": 0.09, "emission_peak_if_radiative_eV": 0.5, "emission_width_at_300_K_eV": 0.47}}, "ground_state": {"method": "r²SCAN", "program": "our DFT code", "energy_above_hull_meV_per_atom": 3, "magnetic_order": "none"}, "notes_on_the_results": {"notes": ["Aligned by the mean electrostatic potential, HSE06's valence-band top lies 0.27 eV below r²SCAN's, and its conduction-band bottom 0.19 eV above r²SCAN's, whose gap is 1.81 eV with the supercell's settings. Unless it is said below, a deep level stays put while those edges move, so its depth changes by that edge's shift.", "The level (+1/−1) takes more than one electron at once (negative U), and there the charge 0 lies 0.41 eV higher.", "At a charge of +1, it has 1 Al at 1.74 Å, where S had 1 Al at 2.31 Å and 3 Zn at 2.41 Å (of which 3 Zn are now 2.64 to 3.35 Å away), and lies 0.5 Å off the site. At a charge of −1, it has 1 Al at 1.77 Å and 1 Zn at 2.11 Å, where S had 1 Al at 2.31 Å and 3 Zn at 2.41 Å (of which 2 Zn are now 2.98 Å away), and lies 1.1 Å off the site, and 2 Zn atoms have moved 0.7 to 0.9 Å off their sites.", "At a charge of −3 it or the atoms near it can rearrange, but the best such structure that was found misses being stable by 0.72 eV where it comes nearest: it has 1 Al at 1.81 Å and 1 Zn at 1.97 Å, where S had 1 Al at 2.31 Å and 3 Zn at 2.41 Å (of which 2 Zn are now 3.09 Å away), and lies 1.5 Å off the site, and one Al atom has moved 0.9 Å towards the defect's site.", "These energies put the crystal 3 meV per atom above its competing phases of other formulas, which is within the functional's error, so it is taken as level with them, which narrows the chemical potentials' range or fixes them.", "At a charge of −1 the defect can capture a hole from the valence-band top, which frees 1.23 eV. The atoms then move, by 13.2 amu^½ Å in mass-weighted distance, and give 0.73 eV to phonons, so the emission peaks at 0.50 eV. Of that relaxation, 0.09 eV is the correction for the cell's size, mostly for the ions' polarisation beyond it. The motion and its forces are only those within the cell. By the forces that set off that motion, the phonons' mean energy is 21 meV, and so the Huang–Rhys factor is 35. That makes the band 0.29 eV wide at half its height in the cold, and 0.47 eV at 300 K. The two states' parabolas cross 0.09 eV up, which is the classical barrier to capture without light. Any error in HSE06's gap passes into these energies. This capture is at the level (0/−1), 1.23 eV above the valence-band top and 1.04 eV below the conduction-band bottom. That isn't among the levels above, since the state at a charge of 0 misses being stable by 0.41 eV where it comes nearest. In that state, with one unpaired electron and 46% of the atoms' spin on two Zn, it has 1 Al at 1.77 Å and 1 Zn at 2.16 Å, where S had 1 Al at 2.31 Å and 3 Zn at 2.41 Å (of which 2 Zn are now 3.06 Å away), and lies 0.9 Å off the site. Stiff modes rule the phonons' mean energy, and far softer ones the atoms' motion, so that Huang–Rhys factor can't be trusted. In our tests in GaN, this method's emission peaks were 0.15 to 0.9 eV too low.", "The size correction reaches 2.0 eV, so the energy at a charge of −3 is less sure. Only the nearest neighbours are listed, so longer bonds may be left out."]}, "run_times": {"this_property": ["Our DFT code, r²SCAN single point (4 atoms, 108 k-points): 5 s on 4 vCPUs (AMD EPYC).", "Our DFT code, HSE06 single point (4 atoms, 108 k-points): 8 s on 16 vCPUs (AMD EPYC).", "Our DFT code, r²SCAN single point with band energies (4 atoms, 256 k-points, bands at 4 k-points): 6 s on 4 vCPUs (AMD EPYC).", "Our DFT code, r²SCAN DFPT Γ-point phonons, permittivity and Born charges with their ground state (4 atoms, 196 k-points, further k-points of its own for the field's response): 27 s on 4 vCPUs (AMD EPYC).", "pydefect, finite-size charge corrections, 22 runs: 2 to 4 s each on 4 vCPUs, summing to 48 s.", "Its runs, timed or not, include those on the perfect crystal, and any on an element, but not those behind its hull of competing phases."]}}